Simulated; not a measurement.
{"formula": "MgZr2", "space_group": "R-3m", "property": "optical response and colour of a metal", "method": {"name": "r²SCAN", "program": "dft", "known_error": "In our tests on 21 metals, its reflectance near 633 nm missed the measured one by 4 percentage points in the median, but by 19 to 28 in copper, TiN and AuAl₂, and in an earlier test by 38 in VN."}, "notes": ["The spectrum is that of independent particles, without local fields or spin–orbit coupling. The free electrons' damping isn't calculated, but taken as 0.1 eV. The transitions between bands are smeared by 0.1 eV, and their lifetimes, which would smooth peaks and dips, are left out.", "A reflectance is a flat surface's at normal incidence, and the colour is that of its mirror reflection in daylight. They and ε are means over polarisations. The film is free-standing and has that mean ε, and the sunlight is AM1.5G. The sphere is far smaller than the wavelength, and a value for a range is a mean over photon energy. The dip is the lowest clear local minimum from 390 to 750 nm, and its place is only rough.", "The lowest plasmon is taken as the first energy at which ε₁ rises through zero with an ε₂ under 2, or under 5 if that zero is sharp. The strongest peak of energy loss can lie far higher. Over 8 eV ε₁ often grazes zero, so the plasmon can be many eV wide, and another zero could have counted. Its energy hasn't been tested against measurement.", "The remaining notes are on the crystal's structure and ground state.", "A real form can lie above another if it is made at high pressure or temperature. DFT can also misrank two forms, as r²SCAN puts rutile above anatase, and hcp Co above bcc."], "caution": "The crystal's structure or ground state is in some doubt; see the notes after the results.", "values": {"unscreened_plasma_energy_of_free_electrons_eV": 3.46, "least_unscreened_plasma_energy_over_polarisations_eV": 1.63, "polarisation_of_plasmon_and_onset": "across c", "lowest_plasmon_eV": 15.07, "interband_onset_eV": null, "reflectance_percent": {"450 nm": 62, "550 nm": 58, "633 nm": 61, "650 nm": 62}, "permittivity_at_633_nm": {"ε1": -4.9, "ε2": 25}, "dip_in_reflectance": {"wavelength_nm": 560, "reflectance_percent": 57}, "interband_ε2": {"0.5 eV": 24, "0.75 eV": 50, "1 eV": 47, "1.25 eV": 39, "1.5 eV": 35, "2 eV": 24, "3 eV": 15, "5 eV": 6.6}, "plasmonic_quality_−ε1/ε2_at_633_nm": 0.19, "colour_CIELAB": {"L*": 81, "a*": 3, "b*": -2, "C*": 4}, "sunlight_absorbed_by_an_opaque_piece_percent": 39, "daylight_through_a_10_nm_film_percent": 19, "width_of_hyperbolic_range_eV": 0.14, "absorption_of_a_small_sphere_in_water_um2_per_um3": {"400 to 700 nm": 13, "700 to 1350 nm": 3.9}, "mean_interband_ε2_from_800_to_2500_nm": 42}, "structure": {"cell": {"a": 3.237, "c": 23.326}, "sites": [["Mg", "3a", 0, 0, 0], ["Zr", "6c", 0, 0, 0.2193]], "relaxed_in": "r²SCAN", "starting_structure": "a calculated one from the Materials Project"}, "ground_state": {"method": "r²SCAN", "program": "dft", "energy_above_hull_meV_per_atom": 57, "magnetic_order": "none"}, "notes_on_the_results": {"notes": ["The free electrons' plasma energy is 3.46 eV (4.1 across c and 1.6 along c). The plasmon is given for light polarised across c, where the crystal conducts best. That polarisation's ε₁ first rises through zero at 0.55 eV, but with an ε₂ of 31 that is too damped to count as a plasmon. The lowest zero that is sharp, or has little loss, is the plasmon at 15.07 eV. By axis, the lowest plasmons are: none under 8 eV (a zero at 0.55 eV is too damped) across c and 4.50 eV (a zero at 0.16 eV is too damped) along c.", "Up to 8 eV, the mean ε₂ of the transitions between bands has local peaks of 49 at 0.8 eV and 8.7 at 4.8 eV. For light polarised across c, the ε₂ of the transitions between bands is already over 1 at 0.3 eV, the lowest energy that is looked at, so no onset is given. A clear window, in which it stays under 1 just above the plasmon, is looked for only where the plasmon lies under 5 eV.", "At 633 nm, depending on the polarisation, it reflects 58% across c and 68% along c, a contrast of 10 points.", "Between 0.5 and 5 eV, a small sphere of it in water absorbs with its most prominent peak at 4.29 eV, where its cross-section for each volume is 104 μm² per μm³ and ε is −2.6 + 3.6i for the polarisation that absorbs most. The sphere's plasmon needs ε₁ near −3.5 and a small ε₂.", "From 0.3 eV, the lowest energy that is looked at, to 0.44 eV the crystal is hyperbolic: ε₁ is negative for one polarisation and positive for another, and in both larger in size than ε₂. The loss matters least at 0.31 eV, where ε is −114 + 61i across c and 60 + 24i along c. Its upper end is set by the negative ε₁, and just beyond it ε is −28 + 29i across c.", "The remaining notes are on the crystal's structure and ground state.", "Another structure of this formula, one built by analogy in space group I4/mmm, lies 44 meV per atom below the crystal."]}, "run_times": {"this_property": ["r²SCAN single point with independent-particle optics (3 atoms, 1,024 k-points, 31 empty bands): 7.1 min on 4 vCPUs (AMD EPYC)."]}}